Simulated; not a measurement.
{"formula": "Sc3VC4", "space_group": "Immm", "property": "magnetic ground state among collinear orders", "method": {"name": "r²SCAN", "program": "dft", "known_error": "On metals of V to Ni other than oxides and halides in our tests, it told rightly whether a magnet has a net moment or is an antiferromagnet in 82 of 96, made strong magnets' net moments 14% too large on average, and gave moments to 13 of 22 that have no magnetic order. Its competing phases and elements may have used any of our builds. Put on one zero, their energies agreed within 0.13 meV per atom in nine of ten, but about one magnetic run in fifty ended in another state."}, "notes": ["The moments are spins alone, and a site's is that within a sphere whose radius is about 0.4 of its atom's shortest bond.", "Plain r²SCAN's moments in the antiferromagnetic metals that we tested were about right where the measured ones are large, but 1 to 2 μB too high where those are about 2 μB or less. Plain r²SCAN also gives moments, small or large, to many metals that have no magnetic order."], "caution": "Some of these results are doubtful; see the notes after them.", "structure": {"cell": {"a": 3.433, "b": 4.489, "c": 12.101}, "sites": [["Sc", "2a", 0, 0, 0], ["Sc", "4j", 0.5, 0, 0.3101], ["V", "2c", 0.5, 0.5, 0], ["C", "8l", 0, 0.3377, 0.3748]], "relaxed_in": "r²SCAN", "starting_structure": "a calculated one, made by putting other elements into a structure from the Materials Project or the Crystallography Open Database and relaxing it with the learned potential PET-OMat"}, "values": {"magnetic_order": "antiferromagnetic", "kind_of_order_is_decided_in_this_method": true, "net_moment_μB_per_formula_unit": 0.0, "site_moments_μB": {"V": [0.99, -0.99], "C": [0.04, -0.04]}, "list_of_orders": [{"order": "the ground state's order (spins opposed in all of the V–V pairs at 3.46 Å)", "energy_meV_per_magnetic_atom": -41}, {"order": "no moments", "energy_meV_per_magnetic_atom": 0}]}, "ground_state": {"method": "r²SCAN", "program": "dft", "energy_above_hull_meV_per_atom": 54}, "notes_on_the_results": {"notes": ["By their coarse meshes of k-points, the list's energies can be several meV off.", "Spins are opposed in all of the V–V pairs at 3.43 Å and in none at 4.49 Å. The spins form alternating (101) layers, 3.3 Å apart. Only some starts reach its moments, and DFT often gives such a metal moments that the real one lacks, so this one's may not be real.", "This is the lowest state found from eight collinear starts. The list's distances and energies, per V, are from rougher runs with fewer k-points, on the structure relaxed from parallel spins. With the two compared states relaxed and with the full k-points, this state lies 51 meV per V below the state without moments."]}}